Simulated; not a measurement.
{"formula": "Ba3Y(BO3)3", "space_group": "R-3", "property": "Seebeck coefficient against doping and temperature", "of": {"carriers": "electrons"}, "method": {"name": "Boltzmann equation at a constant relaxation time, on r²SCAN's bands with spin–orbit coupling", "program": "The DFT code and BoltzTraP2 26.3.1", "known_error": "In our only tests with gaps over 1 eV in r²SCAN, on three oxides and TiCoSb, whose gaps reach 2.2 eV, it fell short of all 14 measured coefficients, typically by a third."}, "notes": ["BoltzTraP2 interpolated the bands from 92 k-points that symmetry leaves distinct, and misses further points near the edges by about 1 meV.", "Each mass is that of one parabolic band with as many electrons and the same conductivity or Seebeck coefficient.", "The values without an axis are for grains of all orientations side by side.", "While one sign of carrier conducts, the coefficient depends on how the relaxation time changes with energy, and not on its length. The second set of values has scattering in proportion to the density of states, which in doped crystals missed measurements by more, nearly always falling short, and sometimes had the wrong sign.", "The highest power factor is sought among the dopings of 10¹⁷ to 10²¹ per cm³ that give the coefficient the carriers' own sign, and leave the Fermi level within 0.5 eV of the gap.", "Doping only moves the Fermi level in the static crystal's bands, which is crude at 10²¹ per cm³. Phonon drag and polarons are left out, and whether the crystal can be so doped or so heated isn't calculated.", "The remaining notes are on the crystal's structure and ground state.", "The gap in r²SCAN is typically 20 to 30% too narrow, by our tests."], "caution": "The crystal's structure or ground state is in some doubt; see the notes after the results.", "structure": {"cell": {"a": 12.906, "c": 9.58}, "sites": [["Ba", "18f", 0.04, 0.4687, 0.3088], ["Y", "3a", 0, 0, 0], ["Y", "3b", 0, 0, 0.5], ["B", "18f", 0.0573, 0.1936, 0.2357], ["O", "18f", 0.0081, 0.2595, 0.1882], ["O", "18f", 0.0396, 0.8825, 0.1455], ["O", "18f", 0.0524, 0.1662, 0.3766]], "relaxed_in": "r²SCAN", "starting_structure": "a calculated one from the Materials Cloud three-dimensional crystals database, as copied in the data set Massive Atomic Diversity"}, "values": {"net_doping_per_cm3": [1e+18, 1e+19, 1e+20, 1e+21], "seebeck_coefficient_microvolt_per_K": {"300 K": [-618, -420, -229, -75], "600 K": [-707, -508, -312, -128], "900 K": [-752, -554, -356, -163]}, "seebeck_coefficient_with_scattering_by_density_of_states_microvolt_per_K": {"300 K": [-542, -346, -166, -19], "600 K": [-640, -442, -247, -66], "900 K": [-694, -496, -299, -109]}, "seebeck_coefficient_by_axis_microvolt_per_K": {"a": {"300 K": [-620, -423, -232, -78], "600 K": [-708, -510, -313, -128], "900 K": [-750, -552, -354, -160]}, "c": {"300 K": [-615, -417, -226, -70], "600 K": [-705, -506, -310, -130], "900 K": [-755, -557, -359, -170]}}, "conductivity_over_relaxation_time_1e18_per_ohm_m_s": {"300 K": [0.019, 0.19, 1.9, 15], "600 K": [0.014, 0.14, 1.4, 11], "900 K": [0.0099, 0.098, 0.97, 8.1]}, "conductivity_over_relaxation_time_by_axis_1e18_per_ohm_m_s": {"a": {"300 K": [0.018, 0.18, 1.8, 14], "600 K": [0.013, 0.13, 1.3, 11], "900 K": [0.0095, 0.095, 0.93, 7.8]}, "c": {"300 K": [0.021, 0.21, 2.0, 15], "600 K": [0.015, 0.15, 1.4, 11], "900 K": [0.011, 0.11, 1.0, 8.7]}}, "fermi_level_above_the_conduction_band_bottom_eV": {"300 K": [-0.11, -0.05, 0.01, 0.12], "600 K": [-0.3, -0.18, -0.06, 0.09], "900 K": [-0.52, -0.34, -0.16, 0.04]}, "conductivity_mass_in_electron_masses": {"300 K": [1.5, 1.5, 1.5, 1.9], "600 K": [2.0, 2.0, 2.1, 2.6], "900 K": [2.9, 2.9, 2.9, 3.5]}, "seebeck_mass_in_electron_masses": {"300 K": [2.6, 2.6, 2.7, 2.6], "600 K": [2.6, 2.6, 2.6, 2.5], "900 K": [2.5, 2.5, 2.5, 2.3]}, "highest_power_factor_over_relaxation_time_1e10_W_per_m_K2_s": {"300 K": 12, "600 K": 20, "900 K": 22}, "doping_at_that_power_factor_per_cm3": {"300 K": 3e+20, "600 K": 5e+20, "900 K": 7e+20}, "seebeck_coefficient_at_that_power_factor_microvolt_per_K": {"300 K": -149, "600 K": -178, "900 K": -188}, "gap_of_these_bands_eV": 5.39}, "ground_state": {"method": "r²SCAN", "program": "dft", "energy_above_hull_meV_per_atom": 6, "magnetic_order": "none"}, "notes_on_the_results": {"notes": ["The bands have a gap of 5.39 eV, against a gap of 5.41 eV without spin–orbit coupling.", "Within 0.3 eV of their bottom, the conduction bands have minima at Γ (one valley, shared by 3 bands).", "The remaining notes are on the crystal's structure and ground state.", "The crystal lies 6 meV per atom above another structure of this formula, one from the Materials Project in space group P6_3cm."]}, "run_times": {"this_property": ["r²SCAN+SOC single point with band energies, 3 runs (32 atoms, 3×3×3 k-mesh): from 22 s (bands at 16 k-points) to 83 s (bands at 93 k-points) on 16 vCPUs (AMD EPYC), summing to 2.1 min.", "BoltzTraP2, band interpolation and Boltzmann transport (32 atoms, 27 bands, 92 irreducible k-points): 5 s on 4 vCPUs (AMD EPYC).", "BoltzTraP2, band interpolation and search for valleys (32 atoms, 27 bands, 92 irreducible k-points): 2 s on 4 vCPUs (AMD EPYC).", "Together these used 35 vCPU-minutes."]}}